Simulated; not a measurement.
{"formula": "Ba2PdAu4Ge3", "space_group": "P-4m2", "property": "orbital make-up of the electronic states", "method": {"name": "r²SCAN, with Löwdin's projections of the states", "program": "our DFT code", "known_error": "In our tests on 61 crystals, our DFT code and VASP agreed within 0.05 eV on a centre and 1 point on a share nine times in ten, but another choice of orbitals often changes a share by 10 to 60% of itself, and typically moves a centre by 0.1 eV, or by 0.3 for an early metal's d and 0.7 for a metal's p."}, "notes": ["Our DFT code projects the states on free atoms' orbitals, made orthogonal by Löwdin's method, and our own script averages over energy, so counts and shares are approximate.", "A shell's centre is the mean energy of the middle 80% of its filled states, over all its element's atoms, and its marks are the means around their 10% and 90% points. Its count includes its share of the bonds, so a formally empty shell has one too.", "Energies are from the Fermi level, and states are counted down to −12 eV, or −17 for Ba 5p, Ge 4s and Ge 4p. A shell may have gaps between its marks, so its centre is a mean and needn't be a level. Weight in a distant band can pull a mark far out, and the centre too.", "Densities of states are of both spins, and are converged to about 5%, except beside narrow peaks and in dips. Those at the Fermi level are averaged over about 0.1 eV, so beside a steep edge they take in its tail.", "The rest of the states lies in shells that aren't named, such as most elements' outer s, or in no orbital, as between the atoms. Most metals' empty p shells aren't projected on, so their neighbours' counts and shares take in part of that weight.", "The empty d shell of Ba is projected on for the shares, and not for the counts.", "The d shell of Ba is wide enough to take in part of the neighbours' states, so its weight at the Fermi level can be too high.", "These states are calculated without spin–orbit coupling, which would split Au 5d and Ba 5p."], "values": {"filled_shells": {"Ba 5p": {"electrons_per_atom": 6.0, "centre_eV": -13.35, "lower_mark_eV": -13.5, "upper_mark_eV": -12.4}, "Pd 4d": {"electrons_per_atom": 9.5, "centre_eV": -2.07, "lower_mark_eV": -4.6, "upper_mark_eV": -1.0}, "Au 5d": {"electrons_per_atom": 9.6, "centre_eV": -4.77, "lower_mark_eV": -5.7, "upper_mark_eV": -3.1}, "Ge 4s": {"electrons_per_atom": 1.7, "centre_eV": -8.37, "lower_mark_eV": -10.0, "upper_mark_eV": -2.3}, "Ge 4p": {"electrons_per_atom": 3.2, "centre_eV": -2.95, "lower_mark_eV": -6.0, "upper_mark_eV": -0.4}}, "states_at_the_fermi_level_per_eV_per_atom": 0.47, "mean_states_per_eV_per_atom_in_ranges_from_the_fermi_level": {"−1.5 to 0 eV": 0.62, "−0.3 to 0 eV": 0.51, "0 to 0.3 eV": 0.44, "0 to 1.5 eV": 0.32}, "shares_at_the_fermi_level_percent": {"Ge 4p": 45, "Ba 5d": 20, "Au 5d": 12, "Pd 4d": 8, "Ge 4s": 2, "the rest": 13}, "states_at_the_fermi_level_per_eV_per_atom_of_its_element": {"Ba 5d": 0.47, "Pd 4d": 0.39, "Au 5d": 0.14, "Ge 4s": 0.036, "Ge 4p": 0.7}}, "structure": {"cell": {"a": 4.637, "c": 10.546}, "sites": [["Ba", "2g", 0, 0.5, 0.2437], ["Pd", "1a", 0, 0, 0], ["Au", "1c", 0.5, 0.5, 0.5], ["Au", "1d", 0, 0, 0.5], ["Au", "2g", 0, 0.5, 0.8689], ["Ge", "1b", 0.5, 0.5, 0], ["Ge", "2g", 0, 0.5, 0.623]], "relaxed_in": "r²SCAN", "starting_structure": "a calculated one from the Alexandria database"}, "ground_state": {"method": "r²SCAN", "program": "our DFT code", "energy_above_hull_meV_per_atom": 91, "magnetic_order": "none"}, "notes_on_the_results": {"notes": ["Within 1.5 eV of the Fermi level the density of states, per eV and atom and averaged over about 0.1 eV, is highest (0.98) at −1.40 eV. It stays above half of that from −2.43 to −0.12 eV, which reaches beyond those 1.5 eV. Within 1.5 eV of the Fermi level it is lowest (0.21) at +1.45 eV."]}, "run_times": {"this_property": ["Our DFT code, r²SCAN single point with density of states, 2 runs (10 atoms, 256 k-points, 1,372-point k-mesh for the density of states): 21 to 24 s each on 16 vCPUs (AMD EPYC).", "Of these, the runs added for the analysis of the shells (methods run: r²SCAN) used 6.4 vCPU-minutes.", "Of these, the runs added for the analysis of the Fermi level (methods run: r²SCAN) used 5.6 vCPU-minutes.", "A calculation may also rest on runs that weren't added for it."]}}